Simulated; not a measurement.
{"formula": "Ti2Ta3W", "space_group": "P-1", "property": "Bader charges", "method": {"name": "r²SCAN, with Bader's analysis of the density", "program": "our DFT code", "known_error": "In our tests on over 100 crystals, our DFT code's and VASP's mean charges of an element differed by 0.01 e in the median, and by about 0.3 e at most, in perchlorates, where our DFT code's match a calculation with all the electrons."}, "notes": ["Sites are numbered by element in the order of the structure's list, and are given only where an element's atoms differ by 0.05 e or more.", "A Bader charge is not an oxidation state: in a salt it's usually smaller, and in an alloy it also counts how the atoms share the space.", "Our own script averages the atoms' charges, and gives any maximum of the density on a bond between two like atoms of a non-metal or metalloid to those atoms.", "Electrons between the atoms, as in an electride, count as an atom's unless the density has a maximum there.", "The values leave out spin–orbit coupling."], "values": {"mean_charges_e": {"Ti": 1.08, "Ta": -0.25, "W": -1.41}, "charges_of_unlike_sites_e": {"Ta1": -0.38, "Ta2": -0.21, "Ta3": -0.16}, "mean_basin_volumes_Å3": {"Ti": 11.2, "Ta": 19.7, "W": 22.4}}, "structure": {"cell": {"a": 5.411, "b": 5.421, "c": 7.253, "alpha": 97.51, "beta": 97.94, "gamma": 95.16}, "sites": [["Ti", "2i", 0.098, 0.1238, 0.3654], ["Ti", "2i", 0.3765, 0.3546, 0.1179], ["Ta", "2i", 0.133, 0.4389, 0.7106], ["Ta", "2i", 0.1424, 0.7945, 0.0362], ["Ta", "2i", 0.3757, 0.7146, 0.4611], ["W", "2i", 0.3794, 0.0431, 0.7869]], "relaxed_in": "r²SCAN", "starting_structure": "a calculated one from the Alexandria database"}, "ground_state": {"method": "r²SCAN", "program": "our DFT code", "energy_above_hull_meV_per_atom": 35, "magnetic_order": "none"}, "run_times": {"this_property": ["Our DFT code, r²SCAN single point with Bader charges (12 atoms, 486 k-points): 47 s on 16 vCPUs (AMD EPYC)."]}}